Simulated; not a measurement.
{"formula": "C18H13ClN2O", "space_group": "P-1", "property": "relaxed structure and formation energy", "method": {"name": "r²SCAN+rVV10", "program": "dft", "known_error": "On molecular and organic crystals with hydrogen in our tests, none with a Hubbard U, it put 14 formation energies 0.1 eV per atom below their measured enthalpies, and made volumes 5% too small, on average. Its competing phases and elements may have used any of our builds. Put on one zero, their energies agreed within 0.13 meV per atom in nine of ten, but about one magnetic run in fifty ended in another state."}, "notes": ["The hull is built from a list of measured and predicted phases of these elements, in the same method. Most of those were relaxed by a learned potential and then loosely by DFT, which in a few left the potential's cell as it was.", "The formation energy leaves out zero-point energy, which matters with so much hydrogen.", "The cohesive energy is relative to free atoms, and not to free molecules.", "An organic compound can lie far above the hull and still keep, since its bonds change only over high barriers.", "The groups are judged by their atoms' distances, and leave out bonds to metals.", "A label such as C1 counts that element's sites, in the structure's order.", "The formation energy is relative to graphite, H₂ molecules, O₂ molecules, N₂ molecules and Cl₂ molecules.", "Our list of phases has no other structure of this formula, so none was compared."], "caution": "Some of these results are doubtful; see the notes after them.", "values": {"formation_energy_eV_per_atom": 0.001, "energy_above_hull_meV_per_atom": 294, "cohesive_energy_eV_per_atom": 5.22, "band_gap_eV": 1.53, "gap_is_direct": true, "least_direct_gap_eV": 1.53, "density_g_per_cm3": 1.45, "volume_Å3_per_atom": 10.09, "magnetic_order": "none", "covalent_groups_of_non_metals_per_formula_unit": {"C18H13ClN2O": 1}, "dimensions_of_bonding": 0, "is_polar": false, "nearest_neighbours_Å": {"C–H": 1.08, "C–N": 1.16, "C–O": 1.23, "C–C": 1.35, "C–Cl": 1.74}, "neighbours": {"C1 and C13": "1 N at 1.29 to 1.38 Å and 2 C at 1.41 to 1.50 Å", "C2, C5, C6, C7, C10, C11, C12, C15, C16 and C17": "1 H at 1.08 to 1.09 Å and 2 C at 1.35 to 1.45 Å (C–C–C 119 to 127°)", "C3 and C18": "3 C at 1.40 to 1.49 Å", "C4": "2 C at 1.39 Å (122° apart) and 1 Cl at 1.74 Å", "C8": "1 O at 1.23 Å and 2 C at 1.45 and 1.50 Å", "C9": "1 N at 1.16 Å and 1 C at 1.44 Å (N–C–C 178°)", "C14": "3 H at 1.09 Å and 1 C at 1.49 Å", "H1, H2, H3, H4, H5, H6, H7, H8, H9, H10, H11, H12 and H13": "1 C at 1.08 to 1.09 Å", "O": "1 C at 1.23 Å", "N1": "2 C at 1.29 and 1.38 Å (129° apart)", "N2": "1 C at 1.16 Å", "Cl": "1 C at 1.74 Å"}, "lowest_mixture_of_other_formulas": [{"formula": "C", "share_of_atoms": 0.486}, {"formula": "NH3·H2O", "space_group": "Pbca", "share_of_atoms": 0.2, "formation_energy_eV_per_atom": -0.675}, {"formula": "NH4Cl", "space_group": "P-43m", "share_of_atoms": 0.171, "formation_energy_eV_per_atom": -0.706, "structure_is_from": "the Materials Project"}, {"formula": "CH4", "space_group": "I-43m", "share_of_atoms": 0.143, "formation_energy_eV_per_atom": -0.258, "structure_is_from": "the Materials Project"}], "energy_above_that_mixture_meV_per_atom": 294}, "structure": {"cell": {"a": 3.765, "b": 11.486, "c": 16.423, "alpha": 86.15, "beta": 85.59, "gamma": 87.95}, "sites": [["C", "2i", 0.0304, 0.4121, 0.2348], ["C", "2i", 0.0346, 0.331, 0.095], ["C", "2i", 0.0416, 0.257, 0.9551], ["C", "2i", 0.0733, 0.9005, 0.1606], ["C", "2i", 0.1045, 0.201, 0.8146], ["C", "2i", 0.1243, 0.3387, 0.0136], ["C", "2i", 0.1419, 0.8457, 0.0224], ["C", "2i", 0.1504, 0.4197, 0.1452], ["C", "2i", 0.1547, 0.5073, 0.2771], ["C", "2i", 0.1614, 0.279, 0.8727], ["C", "2i", 0.1984, 0.9246, 0.0795], ["C", "2i", 0.2613, 0.6288, 0.587], ["C", "2i", 0.2732, 0.6999, 0.6534], ["C", "2i", 0.3133, 0.181, 0.5889], ["C", "2i", 0.3944, 0.6685, 0.5099], ["C", "2i", 0.4265, 0.8099, 0.6389], ["C", "2i", 0.443, 0.1511, 0.4388], ["C", "2i", 0.4566, 0.2211, 0.5047], ["H", "2i", 0.1236, 0.7381, 0.8744], ["H", "2i", 0.132, 0.2475, 0.6151], ["H", "2i", 0.1516, 0.5428, 0.5958], ["H", "2i", 0.2008, 0.2186, 0.7514], ["H", "2i", 0.1721, 0.0997, 0.5891], ["H", "2i", 0.2381, 0.8644, 0.9591], ["H", "2i", 0.2803, 0.4127, 0.9889], ["H", "2i", 0.3097, 0.3569, 0.8548], ["H", "2i", 0.337, 1.0044, 0.0623], ["H", "2i", 0.3233, 0.0662, 0.4484], ["H", "2i", 0.3841, 0.6136, 0.4588], ["H", "2i", 0.4358, 0.863, 0.6906], ["H", "2i", 0.5287, 0.1667, 0.63], ["O", "2i", 0.3447, 0.5001, 0.1197], ["N", "2i", 0.1513, 0.6748, 0.7339], ["N", "2i", 0.2614, 0.5835, 0.3099], ["Cl", "2i", 0.1432, 1.0012, 0.2315]], "relaxed_in": "r²SCAN+rVV10", "before_relaxation": {"source": "a measured one from the Crystallography Open Database", "space_group": "P-1", "cell": {"a": 3.982, "b": 11.745, "c": 16.58, "alpha": 86.93, "beta": 84.92, "gamma": 89.79}, "sites": [["C", "2i", 0.0381, 0.409, 0.234], ["C", "2i", 0.0462, 0.329, 0.0938], ["C", "2i", 0.0505, 0.2543, 0.9557], ["C", "2i", 0.074, 0.8981, 0.1602], ["C", "2i", 0.1053, 0.199, 0.8168], ["C", "2i", 0.1336, 0.3347, 0.0146], ["C", "2i", 0.1341, 0.8446, 0.0236], ["C", "2i", 0.1582, 0.4166, 0.1451], ["C", "2i", 0.1603, 0.5031, 0.2773], ["C", "2i", 0.1679, 0.2738, 0.8743], ["C", "2i", 0.1954, 0.9206, 0.0806], ["C", "2i", 0.2566, 0.6305, 0.5904], ["C", "2i", 0.2665, 0.7003, 0.6556], ["C", "2i", 0.3174, 0.1869, 0.5844], ["C", "2i", 0.3884, 0.6683, 0.5142], ["C", "2i", 0.4247, 0.8052, 0.6414], ["C", "2i", 0.4474, 0.1578, 0.435], ["C", "2i", 0.4586, 0.2258, 0.5002], ["H", "2i", 0.091, 0.73, 0.8762], ["H", "2i", 0.141, 0.233, 0.604], ["H", "2i", 0.159, 0.56, 0.5937], ["H", "2i", 0.175, 0.214, 0.7634], ["H", "2i", 0.185, 0.117, 0.579], ["H", "2i", 0.219, 0.859, 0.9713], ["H", "2i", 0.266, 0.395, 0.9947], ["H", "2i", 0.3, 0.341, 0.8635], ["H", "2i", 0.311, 0.985, 0.0656], ["H", "2i", 0.316, 0.085, 0.4426], ["H", "2i", 0.366, 0.624, 0.4694], ["H", "2i", 0.439, 0.851, 0.6829], ["H", "2i", 0.472, 0.179, 0.62], ["O", "2i", 0.3474, 0.4945, 0.1205], ["N", "2i", 0.1433, 0.6757, 0.7366], ["N", "2i", 0.2622, 0.578, 0.3091], ["Cl", "2i", 0.1514, 0.9959, 0.2316]]}}, "measured": ["Measured at an unlisted temperature: a = 3.982 Å, b = 11.745 Å, c = 16.580 Å, α = 86.93°, β = 84.92° and γ = 89.79° (Li et al., Organic & biomolecular chemistry, 2016; COD 7154794). The relaxed volume is 8.4% smaller. In the measured cell, the relaxed fractional coordinates put every atom but H within 0.10 Å of its measured place, and every H within 0.33 Å. A measured place of H is often rough, above all where it was found with X-rays, which hardly see H and put it too near the atom that it is bonded to."], "notes_on_the_results": {"notes": ["DFT reaches this structure both by itself and after a learned potential has taken the relaxation's first steps. No distortion of lower symmetry was looked for, except any that an order of spins or orbitals brings, so the crystal may be unstable against one.", "Its volume ends 8% smaller than in the measured structure from which it began. The calculation leaves out thermal and zero-point expansion.", "The strongest bonds, judged by their lengths, form separate C₁₈H₁₃ON₂Cl groups, and the shortest contact between those is H–O at 2.21 Å. Between atoms other than H it is C–O at 3.12 Å.", "No moments survive from a start with parallel spins.", "The band gap is direct, at the zone-boundary point k = (0, 0.5, 0.5). Here k is in the reciprocal axes of the conventional cell.", "In our tests on crystals of molecules, so narrow a gap in r²SCAN+rVV10 was typically 25 to 40% narrower than HSE06's, which may itself be too narrow."]}, "run_times": {"relaxation_and_ground_state": ["The learned potential PET-MAD, first guess at the structure, which DFT may not use (70 atoms): 48 s on 4 vCPUs (AMD EPYC).", "r²SCAN+rVV10 single point, 2 runs (70 atoms, 12 k-points, spin-polarised): 16 to 19 s each on 16 vCPUs (AMD EPYC).", "r²SCAN+rVV10 relaxation, 5 runs (70 atoms): from 14 s (10 k-points, 5 steps) to 72 s (12 k-points, 14 steps) on 16 vCPUs, summing to 3.2 min.", "r²SCAN+rVV10 single point with band energies, 3 runs (70 atoms, 12 k-points): from 15 s (bands at 24 k-points) to 88 s (bands at 74 k-points) on 16 vCPUs, summing to 2.0 min.", "Together these used 96 vCPU-minutes."]}}